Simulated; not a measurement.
{"formula": "CuInS2", "space_group": "P-4m2", "property": "Bader charges", "method": {"name": "r²SCAN, with Bader's analysis of the density", "program": "our DFT code", "known_error": "In our tests on over 100 crystals, our DFT code's and VASP's mean charges of an element differed by 0.01 e in the median, and by about 0.3 e at most, in perchlorates, where our DFT code's match a calculation with all the electrons."}, "notes": ["A Bader charge is not an oxidation state: in a salt it's usually smaller, and in an alloy it also counts how the atoms share the space.", "Our own script averages the atoms' charges, and gives any maximum of the density on a bond between two like atoms of a non-metal or metalloid to those atoms.", "The remaining notes are on the crystal's structure and ground state.", "r²SCAN puts Cu's and Ag's filled d levels too high, so such a compound's gap is typically 0.6 to 1.1 eV too narrow, and can close."], "structure": {"cell": {"a": 3.932, "c": 5.489}, "sites": [["Cu", "1a", 0, 0, 0], ["In", "1c", 0.5, 0.5, 0.5], ["S", "2g", 0, 0.5, 0.222]], "relaxed_in": "r²SCAN", "starting_structure": "a calculated one from the Open Quantum Materials Database"}, "values": {"mean_charges_e": {"Cu": 0.53, "In": 1.31, "S": -0.92}, "mean_basin_volumes_Å3": {"Cu": 14.3, "In": 18.8, "S": 25.9}}, "ground_state": {"method": "r²SCAN", "program": "our DFT code", "energy_above_hull_meV_per_atom": 0, "magnetic_order": "none"}, "run_times": {"this_property": ["Our DFT code, r²SCAN single point with Bader charges (4 atoms, 490 k-points): 4 s on 4 vCPUs (AMD EPYC)."]}}